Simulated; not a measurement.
{"formula": "RbBa4P3O", "space_group": "I4/mcm", "property": "band gap under pressure", "method": {"name": "r²SCAN+rVV10, from cells of slightly less and more volume with the shape and atoms relaxed, at 0 K", "program": "dft", "known_error": "In our tests of r²SCAN on nine mostly stiff crystals without moments, the gap's dE/d ln V was on average 1.0 eV from the measured one and its dE/dP 7 meV per GPa, though a soft crystal's error per GPa can be many times that."}, "notes": ["The remaining notes are on the crystal's structure and ground state.", "The gap in r²SCAN+rVV10 is typically 20 to 30% too narrow, by our tests."], "caution": "Some of these results are doubtful; see the notes after them.", "values": {"gap_slope_with_pressure_meV_per_GPa": -27.5, "gap_slope_with_log_volume_eV": 0.95, "least_direct_gap_slope_with_log_volume_eV": -0.1, "hydrostatic_bulk_modulus_GPa": 34.6}, "structure": {"cell": {"a": 8.273, "c": 15.592}, "sites": [["Rb", "4c", 0, 0, 0], ["Ba", "16l", 0.1683, 0.6683, 0.1495], ["P", "4a", 0, 0, 0.25], ["P", "8h", 0.4029, 0.9029, 0], ["O", "4b", 0, 0.5, 0.25]], "relaxed_in": "r²SCAN+rVV10", "starting_structure": "a guess, made by putting other elements into another crystal's structure, and relaxing or resizing it with learned potentials"}, "ground_state": {"method": "r²SCAN+rVV10", "program": "dft", "energy_above_hull_meV_per_atom": 0, "band_gap_eV": 1.33, "magnetic_order": "none"}, "notes_on_the_results": {"notes": ["With 2% less and more volume (steps of 0.02 in ln V), and the shape and atoms relaxed, the pressure changes by +0.73 and −0.66 GPa, which is a bulk modulus of 34.6 GPa. Each 1% of volume changes a by 0.35% and c by 0.29%.", "The r²SCAN+rVV10 gap changes by −20 meV when squeezed and by +18 meV when stretched, so dE/d ln V is 0.95 eV and dE/dP is −27.5 meV per GPa.", "The least direct gap changes by +1 meV when squeezed and by −3 meV when stretched, so its dE/d ln V is −0.10 eV and its dE/dP is 3.0 meV per GPa. The two sides differ, so that slope is rough.", "A slope of under 1 eV in the volume is within the method's error, so even its sign is unsure."]}, "run_times": {"this_property": ["r²SCAN+rVV10 relaxation in a fixed cell, 5 runs (18 atoms, 75 k-points): from 4 s (1 step) to 29 s (4 steps) on 16 vCPUs, summing to 65 s.", "r²SCAN+rVV10 single point with band energies, 3 runs (18 atoms, 16 k-points): from 4 s to 13 s (both of those: bands at 19 k-points) on 16 vCPUs, summing to 30 s.", "Together these used 25 vCPU-minutes."]}}